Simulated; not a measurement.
{"formula": "EuGe(PO4)2", "space_group": "C2/m", "property": "magnetic ordering temperature, exchange couplings and magnons", "method": {"name": "r²SCAN+U (U = 5.4 eV on Eu) linear response, with a classical Monte Carlo", "program": "The DFT code and UppASD 6.0.2", "known_error": "It gave 0.5 to 2.9 times the measured one, and came within a quarter for none."}, "notes": ["These values belong to the calculated collinear order, which may well not be the real one, and another order would have others.", "The spins are turned slightly, with all the electrons free to relax, and the energy is mapped on E = −Σ J e·e over pairs of unit vectors, so a positive J favours parallel spins.", "The Curie–Weiss temperature is much rougher than an ordering temperature, and can have the wrong sign where couplings compete.", "A coupling's neighbours are the number of such pairs that an atom of its first site has, on average.", "With the same couplings, quantum spins S would have mean-field and Curie–Weiss temperatures (S + 1)/S times as large as these classical ones.", "The model leaves out the spins' dipolar energy, which matters where they order at a few kelvin.", "With a U the couplings and magnons may still be too strong. Classical spins order too low, which can hide that in the temperature.", "The remaining notes are on the crystal's structure and ground state.", "r²SCAN can make the volume of a compound of divalent Eu 5% too small.", "r²SCAN puts europium's filled 4f states too high, so the real gap may be much wider than r²SCAN's.", "r²SCAN can choose the wrong magnetic order, or give one to a crystal that really has none."], "caution": "The crystal's structure or ground state is in some doubt; see the notes after the results.", "structure": {"cell": {"a": 7.852, "b": 5.09, "c": 7.35, "beta": 94.34}, "sites": [["Eu", "2a", 0, 0, 0], ["Ge", "2c", 0, 0, 0.5], ["P", "4i", 0.3681, 0, 0.7071], ["O", "4i", 0.2319, 0, 0.5481], ["O", "4i", 0.3091, 0, 0.8976], ["O", "8j", 0.0182, 0.252, 0.3129]], "relaxed_in": "r²SCAN", "starting_structure": "a calculated one, made by putting other elements into a structure from the Materials Project or the Crystallography Open Database and relaxing it with the learned potential PET-OMat"}, "values": {"curie_temperature_K": 0.48, "mean_field_temperature_K": 0.81, "curie_weiss_temperature_K": 0.81, "model_keeps_the_order": true, "magnon_bandwidth_meV": 0.096, "spin_wave_stiffness_meV_Å2": 0.15, "exchange_stiffness_pJ_per_m": 0.0, "mean_spins_with_what_they_induce_μB": {"Eu": 7.0}, "chief_couplings": [{"pair": "Eu–Eu", "distance_Å": 4.68, "neighbours": 4, "J_meV": 0.04}, {"pair": "Eu–Eu", "distance_Å": 5.09, "neighbours": 2, "J_meV": 0.02}]}, "ground_state": {"method": "r²SCAN", "program": "dft", "energy_above_hull_meV_per_atom": 17, "magnetic_order": "ferromagnetic", "kind_of_order_is_decided_in_this_method": false}, "notes_on_the_results": {"notes": ["Europium's couplings are weak, so they can be sensitive to the PAW data, to the U, and to the orbitals on which that acts, which here are orthogonalised pseudo-atomic ones.", "In this calculation it is an insulator.", "All of one atom's couplings add up to: Eu +0.21 meV. The model fades them out between 7 and 14 Å, and each sum is of the faded ones, though the chief couplings are given whole.", "In the model this order is stable against every small turn, so no spiral, canting or other order lies lower.", "The magnons are from linear spin-wave theory without anisotropy. Their stiffness is the geometric mean of three principal values that run from 0.03 to 0.39 meV Å².", "The response is on a k-mesh of 147 points, with a smearing of 0.05 eV.", "The remaining notes are on the crystal's structure and ground state.", "Going by its formulas, the lowest mixture of competing phases holds more trivalent Eu than the crystal does. r²SCAN binds that ion too weakly, and so puts the crystal too low against that mixture.", "The magnetic order is undecided, since the lowest states are too close to rank with confidence.", "The gap depends on the order: in r²SCAN and on the same k-points, another state, with opposed spins and no net moment, has a gap that is 0.05 eV wider."]}, "run_times": {"this_property": ["r²SCAN+U single point (12 atoms, 108 k-points, spin-polarised, light settings): 16 s on 4 vCPUs (Intel Xeon).", "r²SCAN+U single point with exchange couplings (12 atoms, 147 k-points, spin-polarised): 9.6 min on 4 vCPUs (Intel Xeon).", "UppASD, classical Heisenberg Monte Carlo temperature scan with the model's ground state and spin waves (1 spin and 36 couplings per cell, supercells of some thousands of spins): 96 s on 2 vCPUs (AMD EPYC).", "Together these used 43 vCPU-minutes."]}}